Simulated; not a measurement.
{"formula": "Pd4Au5Bi", "space_group": "C2/m", "property": "band gap", "method": {"name": "HSE06, without phonons or spin–orbit coupling, but for the values that name the coupling", "program": "dft", "known_error": "In our tests HSE06 closed several narrow gaps, of up to 0.3 eV, and an optical one of 0.75 eV. A zero can also be false where the real crystal has a lower symmetry."}, "structure": {"cell": {"a": 13.904, "b": 4.275, "c": 6.95, "beta": 117.8}, "sites": [["Pd", "4i", 0.1781, 0, 0.9225], ["Pd", "4i", 0.4762, 0, 0.2429], ["Au", "2a", 0, 0, 0], ["Au", "4i", 0.3086, 0, 0.3754], ["Au", "4i", 0.3381, 0, 0.7987], ["Bi", "2c", 0, 0, 0.5]], "relaxed_in": "r²SCAN", "starting_structure": "a calculated one from the Alexandria database"}, "values": {"band_gap_eV": 0.0, "band_gap_with_spin_orbit_eV": 0.0}, "ground_state": {"method": "r²SCAN", "program": "dft", "energy_above_hull_meV_per_atom": 95, "band_gap_eV": 0.0, "band_gap_with_spin_orbit_eV": 0.0, "magnetic_order": "none"}, "notes_on_the_results": {"notes": ["When HSE06 is made self-consistent with spin–orbit coupling, there is still no gap."]}, "run_times": {"this_property": ["HSE06 single point with band energies (10 atoms, 108 k-points, bands at 14 k-points): 52 s on 16 vCPUs (Intel Xeon).", "r²SCAN+SOC single point with band energies (10 atoms, 160 k-points, with a search for the band edges over many further k-points): 48 s on 16 vCPUs (Intel Xeon).", "HSE06+SOC single point with band energies (10 atoms, 108 k-points, bands at 4 k-points): 5.7 min on 32 vCPUs (Intel Xeon).", "Together these used 3.5 vCPU-hours."]}}